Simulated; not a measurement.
{"formula": "Ba2GeTe5", "space_group": "Cm", "property": "orbital make-up of the electronic states", "method": {"name": "r²SCAN+rVV10, with Löwdin's projections of the states", "program": "our DFT code", "known_error": "In our tests on 61 crystals, our DFT code and VASP agreed within 0.05 eV on a centre and 1 point on a share nine times in ten, but another choice of orbitals often changes a share by 10 to 60% of itself, and typically moves a centre by 0.1 eV, or by 0.3 for an early metal's d and 0.7 for a metal's p."}, "notes": ["Our DFT code projects the states on free atoms' orbitals, made orthogonal by Löwdin's method, and our own script averages over energy, so counts and shares are approximate.", "A shell's centre is the mean energy of the middle 80% of its filled states, over all its element's atoms, and its marks are the means around their 10% and 90% points. Its count includes its share of the bonds, so a formally empty shell has one too.", "Energies are from the valence-band top, and states are counted down to −17 eV. A shell may have gaps between its marks, so its centre is a mean and needn't be a level. Weight in a distant band can pull a mark far out, and the centre too.", "The shares of the highest filled and the lowest empty state are means over any states that are degenerate with them. Those within 0.3 eV can differ, since a flatter band nearby can outweigh that state.", "The rest of the states lies in shells that aren't named, such as most elements' outer s, or in no orbital, as between the atoms. Most metals' empty p shells aren't projected on, so their neighbours' counts and shares take in part of that weight.", "The empty d shell of Ba is projected on for the shares, and not for the counts.", "The d shell of Ba is wide enough to take in part of the neighbours' states, so its weight in the filled states can be too high.", "These states are calculated without spin–orbit coupling, which would split Ba 5p and Te 5p."], "caution": "The crystal's structure or ground state is in some doubt; see the notes after the results.", "structure": {"cell": {"a": 8.946, "b": 11.41, "c": 7.585, "beta": 128.61}, "sites": [["Ba", "4b", 0, 0.2466, 0], ["Ge", "2a", 0.1248, 0, 0.6368], ["Te", "2a", 0.3028, 0, 0.0665], ["Te", "2a", 0.3904, 0, 0.5703], ["Te", "2a", 0.7367, 0, -0.0049], ["Te", "4b", 0.4813, 0.2909, 0.5161]], "relaxed_in": "r²SCAN+rVV10", "starting_structure": "a calculated one from the Alexandria database"}, "values": {"filled_shells": {"Ba 5p": {"electrons_per_atom": 6.0, "centre_eV": -13.85, "lower_mark_eV": -14.0, "upper_mark_eV": -13.5}, "Ge 4s": {"electrons_per_atom": 1.5, "centre_eV": -9.33, "lower_mark_eV": -12.7, "upper_mark_eV": -5.2}, "Ge 4p": {"electrons_per_atom": 2.6, "centre_eV": null, "lower_mark_eV": null, "upper_mark_eV": -1.6}, "Te 5s": {"electrons_per_atom": 1.9, "centre_eV": -10.97, "lower_mark_eV": -12.9, "upper_mark_eV": -7.2}, "Te 5p": {"electrons_per_atom": 4.6, "centre_eV": -2.44, "lower_mark_eV": -5.1, "upper_mark_eV": -1.0}}, "shares_within_0.3_eV_of_the_valence_band_top_percent": {"Te 5p": 84, "Ge 4p": 5, "Ba 5d": 5, "Te 5s": 1, "Ge 4s": 1, "the rest": 3}, "shares_within_0.3_eV_of_the_conduction_band_bottom_percent": {"Te 5p": 63, "Ba 5d": 15, "Te 5s": 6, "Ge 4p": 6, "Ge 4s": 5, "the rest": 6}, "shares_of_the_highest_filled_state_percent": {"Te 5p": 85, "Ba 5d": 5, "Ge 4p": 5, "Te 5s": 1, "the rest": 4}, "shares_of_the_lowest_empty_state_percent": {"Te 5p": 49, "Ba 5d": 17, "Ge 4s": 14, "Te 5s": 8, "Ge 4p": 7, "the rest": 5}}, "ground_state": {"method": "r²SCAN+rVV10", "program": "our DFT code", "energy_above_hull_meV_per_atom": 90, "magnetic_order": "none"}, "notes_on_the_results": {"notes": ["Part of Ge 4p lies far down, among the s bands, which pull its lower mark down to −11.1 eV, and can pull its centre too, which comes out at −4.79 eV, so neither is given as a value.", "The highest energy at which Ba 5p holds most of the states is −13.65 eV, and the next band begins 0.55 eV above that.", "The remaining notes are on the crystal's structure and ground state.", "The crystal lies 90 meV per atom above another structure of this formula, one built by analogy with a form of Ba₂SnTe₅, in space group Pnma.", "In r²SCAN+rVV10, a gap as narrow as this crystal's is often half the real one, or less."]}, "run_times": {"this_property": ["Our DFT code, r²SCAN+rVV10 single point with density of states, 2 runs (8 atoms, 5×5×5 k-mesh, 810-point k-mesh for the density of states): 58 to 60 s each on 16 vCPUs (AMD EPYC).", "Of these, the runs added for the analysis of the shells (methods run: r²SCAN+rVV10) used 15 vCPU-minutes.", "Of these, the runs added for the analysis of the band edges (methods run: r²SCAN+rVV10) used 16 vCPU-minutes.", "A calculation may also rest on runs that weren't added for it."]}}